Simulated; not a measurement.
{"formula": "InTe", "space_group": "R-3m", "property": "point defect", "of": {"defect": "N on Te's site"}, "method": {"name": "r²SCAN+rVV10 supercell at one k-point, searched from several starting structures in PBEsol, corrected for its size, and set against HSE06's band edges", "program": "VASP 6.6.1, with our DFT code for the band edges and the permittivity, and pydefect 0.10.1 for the correction", "known_error": "Twenty-four acceptors' levels were 0.26 eV from measured ones on average, and mostly too deep; formation energies were 0.5 eV off for Schottky and Frenkel pairs, nearly all in halides, and a like calculation of neutral oxygen vacancies was 0.8 eV off."}, "notes": ["Charges from +1 to −1 were calculated, in a supercell of 48 atoms whose images lie 12.7 Å apart. There, at one mean-value k-point, away from Γ, VASP relaxed eight defect structures with PBEsol, and then, with r²SCAN+rVV10, the best at each charge that the defect held. A relaxation stops, often at its first step in the second functional, once it is predicted to gain under 4 meV more in the first or 8 meV in the second, and that gain is counted. One that runs out of steps may have up to 50 meV left. The size correction (after Kumagai and Oba) uses a static permittivity of 8.7 to 11.7 by axis.", "N₂ is taken as no richer than at 1000 K and 1 bar, and all else is at 0 K.", "The remaining notes are on the crystal's structure and ground state.", "Without spin–orbit coupling, a narrow gap in r²SCAN+rVV10 of a compound of Sb, Te, Hg or Tl can be too wide as well as too narrow."], "caution": "Some of these results are doubtful; see the notes after them.", "values": {"host_band_gap_eV": 0.96, "stable_charges": [0, -1], "transition_levels": [{"charges": "0/-1", "above_valence_band_eV": 0.1, "below_conduction_band_eV": 0.86, "kind": "probably a shallow acceptor"}], "formation_energy_with_fermi_level_at_valence_band_top_eV": {"0": 2.64, "-1": 2.74}, "formation_energy_with_fermi_level_in_mid_gap_eV": 2.26, "growth_for_these_energies": {"favours_the_defect": "most", "chemical_potentials_from_elements_at_0_K_eV": {"N": -1.03, "Te": -0.84}, "in_equilibrium_with": ["N₂ gas at 1000 K and 1 bar", "solid In₄Te₃ from the Materials Project"]}, "unpaired_electrons": {"0": 1, "-1": 0}}, "structure": {"cell": {"a": 4.317, "c": 26.71}, "sites": [["In", "6c", 0, 0, 0.052], ["Te", "6c", 0, 0, 0.2298]], "relaxed_in": "r²SCAN+rVV10", "starting_structure": "a calculated one from the Alexandria database"}, "ground_state": {"method": "r²SCAN+rVV10", "program": "our DFT code", "energy_above_hull_meV_per_atom": 0, "magnetic_order": "none"}, "notes_on_the_results": {"notes": ["Aligned by the mean electrostatic potential, HSE06's valence-band top lies 0.15 eV below r²SCAN+rVV10's, and its conduction-band bottom 0.21 eV above r²SCAN+rVV10's, whose gap is 0.59 eV with the supercell's settings. These values leave out spin–orbit coupling, which narrows the ground state's gap by 0.10 eV. Unless it is said below, a deep level stays put while those edges move, so its depth changes by that edge's shift.", "At a charge of 0 the hole has a wide orbital made of the band's own states, so that hole's energy is counted from the valence-band top, and moves with it from r²SCAN to HSE06.", "At a charge of −1, it has 3 In at 2.15 Å, where Te had 3 In at 2.85 Å, and lies 0.6 Å off the site. At a charge of 0, with one unpaired electron, it has 3 In at 2.14 Å, where Te had 3 In at 2.85 Å, and lies 0.8 Å off the site.", "The level (0/−1) is probably shallow, since nearly all of its depth is the correction for the cell's size. Only the nearest neighbours are listed, so longer bonds may be left out."]}, "run_times": {"this_property": ["Our DFT code, r²SCAN single point, 2 runs (4 atoms): 5 s (81 k-points) and 7 s (338 k-points) on 4 vCPUs (AMD EPYC).", "Our DFT code, r²SCAN single point with band energies, 2 runs (4 atoms, 196 k-points): 7 s (bands at 9 k-points) and 9 s (bands at 88 k-points) on 4 vCPUs (AMD EPYC).", "Our DFT code, HSE06 single point with band energies (4 atoms, 100 k-points, bands at 2 k-points): 6.8 min on 16 vCPUs (AMD EPYC).", "Our DFT code, r²SCAN single point with band energies (4 atoms, 196 k-points, bands at 4 k-points): 7 s on 4 vCPUs (AMD EPYC).", "Our DFT code, r²SCAN DFPT Γ-point phonons, permittivity and Born charges with their ground state (4 atoms, 338 k-points, further k-points of its own for the field's response): 43 s on 16 vCPUs (AMD EPYC).", "pydefect, finite-size charge corrections, 7 runs: 2 to 3 s each on 4 vCPUs (AMD EPYC), summing to 15 s.", "Its runs, timed or not, include those on the perfect crystal, and any on an element, but not those behind its hull of competing phases."]}}